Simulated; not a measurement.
{"formula": "K3Cu2Cl6", "space_group": "Immm", "property": "band gap", "method": {"name": "HSE06, without phonons or spin–orbit coupling", "program": "dft", "known_error": "In our tests HSE06 left no gap in two magnets that are measured to have one of about 1 eV or more."}, "notes": ["The calculation keeps the crystal's symmetry, so it could miss a gap that needs orbitals or charges to order, or atoms to pair.", "The remaining notes are on the crystal's structure and ground state.", "Without a U, r²SCAN+rVV10 can turn an insulating oxide or halide with moments into a metal.", "r²SCAN+rVV10 can give a metal moments that are too large, or that the real one lacks, and can choose the wrong order."], "values": {"band_gap_eV": 0.0, "sizes_of_the_largest_moments_within_atomic_spheres_μB": {"Cu": 0.31}}, "structure": {"cell": {"a": 4.634, "b": 4.685, "c": 24.95}, "sites": [["K", "2a", 0, 0, 0], ["K", "4i", 0, 0, 0.1794], ["Cu", "4i", 0, 0, 0.3987], ["Cl", "4i", 0, 0, 0.3031], ["Cl", "4j", 0.5, 0, 0.0846], ["Cl", "4j", 0.5, 0, 0.4179]], "relaxed_in": "r²SCAN+rVV10", "starting_structure": "a calculated one from the Alexandria database"}, "ground_state": {"method": "r²SCAN+rVV10", "program": "dft", "energy_above_hull_meV_per_atom": 0, "band_gap_eV": 0.0, "magnetic_order": "antiferromagnetic"}, "notes_on_the_results": {"notes": ["The remaining notes are on the crystal's structure and ground state.", "The crystal's structure is within 0.1 Å of space group I4/mmm.", "The crystal's relaxation began in space group C2/m with 11 atoms in the primitive cell, and ended within 0.03 Å of the higher symmetry of space group Immm."]}, "run_times": {"this_property": ["HSE06 single point with band energies (22 atoms, 36 k-points, bands at 5 k-points, spin-polarised): 53 s on 32 vCPUs (AMD EPYC).", "PBEsol+U single point (22 atoms, 6 k-points, spin-polarised): 21 s on 4 vCPUs (Intel Xeon).", "HSE06 single point (22 atoms, 36 k-points, spin-polarised): 37 s on 32 vCPUs (Intel Xeon).", "Together these used 49 vCPU-minutes."]}}